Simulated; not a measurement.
{"formula": "Zn2TiF8", "space_group": "C2/m", "property": "electric field gradients and quadrupole couplings", "method": {"name": "r²SCAN", "program": "dft", "known_error": "In our tests on 74 crystals, 83 quadrupole couplings of various elements lay typically 10% from the measured ones, and within 25% four times in five, though small ones can be far off."}, "notes": ["The gradients are for atoms at rest. Vzz is the tensor's principal value of largest size. A coupling is the size of eQVzz/h, for the isotope's tabulated quadrupole moment Q (Stone, IAEA, INDC(NDS)-0833, 2021). A site's number counts its element's sites in the structure's order.", "The remaining notes are on the crystal's structure and ground state.", "The gap of a halide in r²SCAN is typically 25 to 35% too narrow, by our tests."], "values": {"sites": {"Zn": {"Vzz_1e21_V_per_m2": -3.47, "asymmetry": 0.57, "Vzz_axis": "towards a neighbouring F", "isotope": "67Zn", "quadrupole_coupling_size_MHz": 10.2, "highest_NQR_line_MHz": 2.9}, "Ti": {"Vzz_1e21_V_per_m2": 2.97, "asymmetry": 0.03, "isotope": "49Ti", "quadrupole_coupling_size_MHz": 17.7, "highest_NQR_line_MHz": 3.8}, "F1": {"Vzz_1e21_V_per_m2": 10.4, "asymmetry": 0.1}, "F2": {"Vzz_1e21_V_per_m2": -8.87, "asymmetry": 0.64}, "F3": {"Vzz_1e21_V_per_m2": 8.77, "asymmetry": 0.13}}}, "structure": {"cell": {"a": 9.083, "b": 6.737, "c": 4.235, "beta": 92.5}, "sites": [["Zn", "4i", 0.3784, 0, 0.7343], ["Ti", "2a", 0, 0, 0], ["F", "4i", 0.164, 0, 0.7459], ["F", "4i", 0.4006, 0, 0.2475], ["F", "8j", 0.0971, 0.1995, 0.2355]], "relaxed_in": "r²SCAN", "starting_structure": "a calculated one from the Alexandria database"}, "ground_state": {"method": "r²SCAN", "program": "dft", "energy_above_hull_meV_per_atom": 59, "magnetic_order": "none"}, "run_times": {"this_property": ["r²SCAN single point with electric field gradients (11 atoms, 288 k-points): 13 s on 4 vCPUs (AMD EPYC)."]}}